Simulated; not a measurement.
{"formula": "RhNbO4", "space_group": "I4_1md", "property": "second-order optical susceptibility", "method": {"name": "r²SCAN perturbation theory to third order, for the electrons at low frequency with the ions held", "program": "The DFT code, with our own scripts for the figures over directions", "known_error": "In our tests on CdTe, ZnGeP₂, GaAs and ZnO, whose gaps in r²SCAN are under 1.5 eV, the largest entries were 1.2, 1.2, 1.35 and 3.2 times those measured with infrared light (ZnO's by Zu et al., arXiv:2304.14532), and a smaller entry was far rougher."}, "notes": ["The response has local fields but no excitons, and keeps r²SCAN's own gap, which is about 1.4 eV on its k-mesh, though a mesh can miss the band edges.", "d is half of χ⁽²⁾, in Voigt's notation with x, y and z along a, b and c. Symmetry, and Kleinman's at low frequency, gives the entries that aren't listed, and all change sign in the inverted crystal.", "A powder's d is Kurtz and Perry's root mean square over orientations, which ignores phase matching. The largest d is a size, without its sign.", "The remaining notes are on the crystal's structure and ground state.", "In our tests on compounds of Rh, Ir, Pd, Pt or Au with oxygen or a halogen, the gap in r²SCAN was typically 30 to 50% narrower than HSE06's, which may itself be too wide."], "caution": "The crystal's structure or ground state is in some doubt; see the notes after the results.", "structure": {"cell": {"a": 6.702, "c": 5.99}, "sites": [["Rh", "4a", 0, 0, 0], ["Nb", "4a", 0, 0, 0.4831], ["O", "8b", 0, 0.1955, 0.7423], ["O", "8b", 0, 0.2043, 0.2599]], "relaxed_in": "r²SCAN", "starting_structure": "a calculated one from the Materials Project"}, "values": {"powder_d_pm_per_V": 43.3, "largest_d_with_pump_and_harmonic_polarised_alike_pm_per_V": 51.5, "light_polarised_for_that_d": "at θ = 51° from z, at any φ", "d_pm_per_V": {"d31": -40.7, "d33": -20.5}, "refractive_indices_for_light_polarised": {"across c": 2.923, "along c": 2.966}, "miller_ratio_pm_per_V": 0.098}, "ground_state": {"method": "r²SCAN", "program": "dft", "energy_above_hull_meV_per_atom": 12, "magnetic_order": "none"}, "notes_on_the_results": {"notes": ["Miller's ratio is the powder's d over the cube of the mean linear susceptibility. The run bounds its own numerical error at 0.05 pm/V in an entry of d.", "The remaining notes are on the crystal's structure and ground state.", "The crystal lies 12 meV per atom above another structure of this formula, one from our own calculations in space group P-42_1m."]}, "run_times": {"this_property": ["r²SCAN DFPT Raman tensors and χ⁽²⁾ with their ground state (12 atoms, 4×4×4 k-mesh, 5×5×5 k-mesh for the density and further k-points of its own for the field's response): 88 s on 16 vCPUs (Intel Xeon)."]}}